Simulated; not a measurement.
{"formula": "CaAc2IrO6", "space_group": "P2_1/c", "property": "electric field gradients and quadrupole couplings", "method": {"name": "r²SCAN", "program": "dft", "known_error": "These runs use the DFT code's usual PAW data, as the ground state did."}, "notes": ["The gradients are for atoms at rest. Vzz is the tensor's principal value of largest size. A coupling is the size of eQVzz/h, for the isotope's tabulated quadrupole moment Q (Stone, IAEA, INDC(NDS)-0833, 2021). A site's number counts its element's sites in the structure's order.", "Spin–orbit coupling is left out, which can move the gradients at and beside Ir. In our tests it moved some heavy elements' by next to nothing, and Bi's in Bi₂Se₃ by over half.", "We haven't compared a gradient at Ac with measurement, so the known error doesn't cover it.", "The gradients are those of the magnetic state, whose order, uneven filling of the orbitals or slight distortion can give a site a gradient or an asymmetry that the structure's symmetry forbids. Where it makes a site's atoms differ, the largest is given. An NQR line leaves out the hyperfine field of that order, which would split it.", "The gradient at Ir depends on how its open d shell is filled, which spin–orbit coupling, left out here, can change. In our tests on four salts of Fe with nearly degenerate d orbitals, the splittings were mostly 1.6 to 3 times too large.", "The remaining notes are on the crystal's structure and ground state.", "The magnetic orders were compared without spin–orbit coupling, which is strong on Ir, and can change which is lowest.", "r²SCAN can choose the wrong magnetic order, or give one to a crystal that really has none."], "caution": "The crystal's structure or ground state is in some doubt; see the notes after the results.", "values": {"sites": {"Ca": {"Vzz_1e21_V_per_m2": -0.74, "asymmetry": 0.59, "isotope": "43Ca", "quadrupole_coupling_size_MHz": 0.727, "highest_NQR_line_MHz": 0.15}, "Ac": {"Vzz_1e21_V_per_m2": -24.9, "asymmetry": 0.26}, "Ir": {"Vzz_1e21_V_per_m2": -31.6, "asymmetry": 0.73, "Vzz_axis": "at 70° to its shortest bond (to O)", "isotope": "191Ir", "quadrupole_coupling_size_MHz": 623, "highest_NQR_line_MHz": 338}, "O1": {"Vzz_1e21_V_per_m2": 7.95, "asymmetry": 0.2, "isotope": "17O", "quadrupole_coupling_size_MHz": 4.92, "highest_NQR_line_MHz": 1.46}, "O2": {"Vzz_1e21_V_per_m2": 6.87, "asymmetry": 0.22, "isotope": "17O", "quadrupole_coupling_size_MHz": 4.25, "highest_NQR_line_MHz": 1.26}, "O3": {"Vzz_1e21_V_per_m2": 6.95, "asymmetry": 0.54, "isotope": "17O", "quadrupole_coupling_size_MHz": 4.3, "highest_NQR_line_MHz": 1.23}}}, "structure": {"cell": {"a": 5.793, "b": 5.927, "c": 10.171, "beta": 124.65}, "sites": [["Ca", "2a", 0, 0, 0], ["Ac", "4e", 0.2588, 0.0502, 0.7497], ["Ir", "2d", 0.5, 0, 0.5], ["O", "4e", 0.1777, 0.024, 0.2621], ["O", "4e", 0.2602, 0.689, 0.0422], ["O", "4e", 0.3625, 0.2206, 0.0475]], "relaxed_in": "r²SCAN", "starting_structure": "a calculated one from the Alexandria database"}, "ground_state": {"method": "r²SCAN", "program": "dft", "energy_above_hull_meV_per_atom": 0, "magnetic_order": "ferromagnetic", "kind_of_order_is_decided_in_this_method": false}, "notes_on_the_results": {"notes": ["By Löwdin's projections in the DFT code, Ir's d orbitals hold 7.00 electrons, and dxy + dx²−y² − (dxz + dyz)/2 − dz² is −0.49, with z along the axis of Vzz. These counts move charge from anions to cations, so they compare only between sites with like neighbours, and to about 0.03 electron. A positive imbalance makes Vzz more positive, but uneven p orbitals, which aren't counted, often outweigh it.", "The gradient at Ir is less sure than the known error says.", "The remaining notes are on the crystal's structure and ground state.", "The magnetic order is undecided, since the lowest states are too close to rank with confidence.", "The gap depends on the order: in r²SCAN and on the same k-points, another state, with opposed spins and no net moment, has a gap that is 0.24 eV wider.", "Without a U, the gap in r²SCAN of a compound with moments on an open d shell can be several times too narrow.", "We don't give the band gap with spin–orbit coupling, which is in doubt."]}, "run_times": {"this_property": ["r²SCAN single point with electric field gradients (20 atoms, 160 k-points, spin-polarised): 92 s on 16 vCPUs (Intel Xeon).", "r²SCAN single point (20 atoms, 160 k-points, spin-polarised): 77 s on 16 vCPUs (Intel Xeon).", "Together these used 45 vCPU-minutes."]}}